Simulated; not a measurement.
{"formula": "NdY3S6", "space_group": "P2_1/m", "property": "large polarons", "method": {"name": "r²SCAN, by Fröhlich's model and Feynman's solution of it, from the band masses, the Born charges and the vibrations at Γ", "program": "our DFT code", "known_error": "In our tests on six simple semiconductors and halides, the electrons' coupling lay within 20% of the value that follows from measurements in five (listed by Devreese, arXiv:cond-mat/0004497) and was half of it in CuCl (whose measured phonon we took from memory), and holes, edges of d or f bands and compounds of Pb, Bi or Po weren't tested; none of those tests used our PAW files with 4f in the core."}, "notes": ["With 4f held in the core, the band edges are those of the other electrons, and the real crystal may have a 4f level between them.", "Masses are in electron masses, at the polar phonons' energy from each band edge, and α is the Fröhlich coupling. The model leaves out short-range forces, which can trap a carrier whatever its α.", "The remaining notes are on the crystal's structure and ground state.", "Nd is calculated as trivalent, with its 4f electrons held in the core, so their moment and levels are left out. Its PAW file is pslibrary's, regenerated with an added f projector that was set by agreement with VASP.", "The gap in r²SCAN is typically 20 to 30% too narrow, by our tests."], "caution": "Some of these results are doubtful; see the notes after them.", "structure": {"cell": {"a": 11.082, "b": 3.991, "c": 11.357, "beta": 108.71}, "sites": [["Nd", "2e", 0.0484, 0.25, 0.194], ["Y", "2e", 0.1615, 0.25, 0.5862], ["Y", "2e", 0.4394, 0.25, 0.3323], ["Y", "2e", 0.6809, 0.25, 0.0024], ["S", "2e", 0.1164, 0.25, 0.9628], ["S", "2e", 0.3957, 0.25, 0.5596], ["S", "2e", 0.4773, 0.25, 0.1116], ["S", "2e", 0.7371, 0.25, 0.7731], ["S", "2e", 0.8048, 0.25, 0.2513], ["S", "2e", 0.9181, 0.25, 0.5947]], "relaxed_in": "r²SCAN", "starting_structure": "a calculated one from the Materials Project"}, "values": {"electron_frohlich_coupling": 1.57, "electron_polaron_binding_meV": 63, "electron_polaron_mass_m_e": 1.0, "hole_frohlich_coupling": 1.66, "hole_polaron_binding_meV": 67, "hole_polaron_mass_m_e": 1.1, "mean_longitudinal_polar_phonon_meV": 39}, "ground_state": {"method": "r²SCAN", "program": "our DFT code", "energy_above_hull_meV_per_atom": 0, "magnetic_order_without_4f_moments": "none"}, "notes_on_the_results": {"notes": ["ε∞ is 6.28 and ε₀ is 15.4, and 1/ε∞ − 1/ε₀, as a mean over directions, is 0.0945. The longitudinal polar modes that screen most lie between 36 and 44 meV.", "Electrons, at Γ: the conductivity mass is 0.73, and α uses ⟨√m⟩² = 0.80. Summed over the polar modes, α is 1.57, and with a mean phonon of 39 meV the length √(ħ/2mω) is 11.0 Å. The polaron is bound by 63.0 meV, and its mass is 1.0. With the band's anisotropy, the coupling is taken to add to the polaron's mass as α = 1.76 would in a round band. By direction and band, the masses run from about 0.42 to 1.5 or more, so one mass stands for them only roughly.", "Holes, at Γ: the conductivity mass is 0.71, and α uses ⟨√m⟩² = 0.88. Summed over the polar modes, α is 1.66, and with a mean phonon of 39 meV the length √(ħ/2mω) is 10.5 Å. The polaron is bound by 66.9 meV, and its mass is 1.1. With the band's anisotropy, the coupling is taken to add to the polaron's mass as α = 2.14 would in a round band. By direction and band, the masses run from about 0.31 to 2.0 or more, so one mass stands for them only roughly.", "With so narrow a calculated gap, ε∞ and a light band's mass can be far off, and the polarons' values with them."]}, "run_times": {"this_property": ["Our DFT code, r²SCAN DFPT Γ-point phonons, permittivity and Born charges with their ground state (20 atoms, 48 k-points, 336-point k-mesh for the field's response in a reduced basis): 15 min on 16 vCPUs (AMD EPYC).", "Our DFT code, r²SCAN single point with band energies (20 atoms, 20 k-points, bands at 105 k-points): 32 s on 16 vCPUs (Intel Xeon).", "Together these used 4.3 vCPU-hours."]}}